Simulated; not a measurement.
{"series": "on hydroxylated monoclinic HfO₂(-111), with 2.3 terminal OH and 2.3 bridging OH per nm²: first a precursor of Hf binds at O–H and loses NMe₂ as HNMe₂; and in this step the radical OH replaces the grafted group's NMe₂, which leaves as a radical", "what_changes": "the rest of the precursor", "about": "These values are gathered from the members' own records, and the series may have further members that aren't given here. A pair of members is compared in the methods that have both. The methods disagree on it if two put it in opposite orders, each by more than any stated margin, and it's otherwise too close to tell if one is within that margin. Signs are counted likewise. A percentage is null where the mean size is within the margin. Agreement between methods doesn't show that they're right.", "quantities": [{"quantity": "the reaction energy, in eV", "methods_and_checks": ["Plane-wave PAW DFT on slabs in the DFT code, with no zero-point terms. A learned potential proposed the structures, r²SCAN+rVV10 converged them, and any other method is a single point on those. This sort of step hasn't been checked against measurements. Where 17 of our saddles' energies from the gas were set against experiments, mostly for small molecules on silicon and metals, r²SCAN+rVV10 was off by 0.38 eV on average (70% of their mean size), and too low in 16. On the same structures the error was 0.30 eV (55%) in rev-vdW-DF2, 0.28 eV (51%) in RPBE. RPBE has no dispersion term, so can put a state that dispersion binds, as it does a large adsorbed molecule, far too high. The methods' agreement is therefore also counted without it."], "members": [{"member": "Hf(NMe₂)₄", "r²SCAN+rVV10": -1.89, "HSE06-D3(BJ)": -1.74, "rev-vdW-DF2": -1.94, "RPBE": -2.57, "ωB97M-V": -1.74}, {"member": "HfCp(NMe₂)₃", "r²SCAN+rVV10": -2.24, "HSE06-D3(BJ)": -2.09, "rev-vdW-DF2": -2.27, "RPBE": -2.93, "ωB97M-V": -2.05}], "agreement": {"margin": 0.03, "all methods but RPBE": {"on_each_member's_sign": {"agree": 2, "disagree": 0}, "on_each_pair's_order": {"agree": 1, "disagree": 0}}, "all methods": {"on_each_member's_sign": {"agree": 2, "disagree": 0}, "on_each_pair's_order": {"agree": 1, "disagree": 0}}, "HSE06-D3(BJ) against r²SCAN+rVV10": {"on_each_member's_sign": {"agree": 2, "disagree": 0}, "on_each_pair's_order": {"agree": 1, "disagree": 0}, "mean_difference": 0.15, "mean_absolute_difference_as_percent_of_the_mean_size": 7.3, "mean_absolute_difference_in_changes_between_members_as_percent_of_their_mean_size": 0.0}, "rev-vdW-DF2 against r²SCAN+rVV10": {"on_each_member's_sign": {"agree": 2, "disagree": 0}, "on_each_pair's_order": {"agree": 1, "disagree": 0}, "mean_difference": -0.04, "mean_absolute_difference_as_percent_of_the_mean_size": 1.9, "mean_absolute_difference_in_changes_between_members_as_percent_of_their_mean_size": 5.7}, "ωB97M-V against r²SCAN+rVV10": {"on_each_member's_sign": {"agree": 2, "disagree": 0}, "on_each_pair's_order": {"agree": 1, "disagree": 0}, "mean_difference": 0.17, "mean_absolute_difference_as_percent_of_the_mean_size": 8.2, "mean_absolute_difference_in_changes_between_members_as_percent_of_their_mean_size": 11.4}, "RPBE against r²SCAN+rVV10": {"on_each_member's_sign": {"agree": 2, "disagree": 0}, "on_each_pair's_order": {"agree": 1, "disagree": 0}, "mean_difference": -0.685, "mean_absolute_difference_as_percent_of_the_mean_size": 33.2, "mean_absolute_difference_in_changes_between_members_as_percent_of_their_mean_size": 2.9}}}]}